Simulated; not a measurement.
{"formula": "Bi2ScInO6", "space_group": "R3", "property": "effective masses", "method": {"name": "r²SCAN without spin–orbit coupling or phonons, as the bare bands' conductivity masses, averaged over each edge's carriers at 300 K", "program": "The DFT code and BoltzTraP2 26.3.1"}, "notes": ["A carrier's mass is the harmonic mean over directions.", "The distance to the next band is the least at one k-point, among the states within 0.1 eV of the edge.", "Spin–orbit coupling on its heavy atoms can change the masses markedly.", "Coordinates of k are in the reciprocal axes of the conventional cell.", "The remaining notes are on the crystal's structure and ground state.", "With spin–orbit coupling a gap in r²SCAN is usually too narrow, so it needn't be nearer the real one than the gap without."], "caution": "Some of these results are doubtful; see the notes after them.", "structure": {"cell": {"a": 5.806, "c": 14.532}, "sites": [["Bi", "3a", 0, 0, 0], ["Bi", "3a", 0, 0, 0.4999], ["Sc", "3a", 0, 0, 0.2148], ["In", "3a", 0, 0, 0.7156], ["O", "9b", 0.0962, 0.3575, 0.2755], ["O", "9b", 0.0968, 0.7286, 0.777]], "relaxed_in": "r²SCAN", "starting_structure": "a calculated one from the Alexandria database"}, "values": {"electron_mass_mₑ": 0.73, "electron_masses_by_direction_mₑ": {"in the ab plane": 0.82, "along c": 0.59}, "electron_density_of_states_mass_mₑ": 1.5, "effective_density_of_conduction_states_at_300_K_per_cm3": 4.8e+19, "conduction_bottom_at": "zone-boundary point k = (0, 0.5, 1)", "distance_to_the_next_conduction_band_eV": 0.94, "hole_mass_mₑ": 3.4, "hole_masses_by_direction_mₑ": {"in the ab plane": 3.6, "along c": 3.1}, "hole_density_of_states_mass_mₑ": 5.0, "effective_density_of_valence_states_at_300_K_per_cm3": 2.8e+20, "valence_top_at": "zone-boundary point k = (0, 0, 1.5)", "distance_to_the_next_valence_band_eV": 0.02}, "ground_state": {"method": "r²SCAN", "program": "dft", "energy_above_hull_meV_per_atom": 31, "magnetic_order": "none"}, "notes_on_the_results": {"notes": ["The remaining notes are on the crystal's structure and ground state.", "Without spin–orbit coupling, a wide gap in r²SCAN of an oxide of Bi is typically within about 10% of the measured edge of absorption."], "on_the_method": {"known_error": "We have no test on bands as narrow as its holes', whose masses depend strongly on the functional, and whose real carriers often hop as small polarons."}}, "run_times": {"this_property": ["r²SCAN single point with band energies (10 atoms, 4×4×4 k-mesh, bands at 60 k-points): 16 s on 4 vCPUs (AMD EPYC).", "r²SCAN single point with band energies, 4 runs (10 atoms, 4×4×4 k-mesh): from 11 s (bands at 264 k-points) to 18 s (bands at 282 k-points) on 16 vCPUs (AMD EPYC), summing to 55 s.", "BoltzTraP2, band interpolation and Boltzmann transport (10 atoms, 3 bands, 566 irreducible k-points): 13 s on 4 vCPUs (AMD EPYC).", "Together these used 17 vCPU-minutes."]}}